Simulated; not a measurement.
{"formula": "Rb3UNp2S6", "space_group": "C2/m", "property": "relaxed structure and formation energy", "method": {"name": "r²SCAN+rVV10", "program": "dft", "known_error": "On compounds of Pa to Cm in our tests, with or without rVV10, it missed over 50 measured formation enthalpies by 0.07 to 0.08 eV per atom and 147 volumes by 2.2% on average."}, "notes": ["A learned potential took the relaxation's first steps, and DFT finished it. No distortion of lower symmetry was looked for, except any that an order of spins or orbitals brings, so the crystal may be unstable against one.", "The values with spin–orbit coupling rest on a further run, with no atom moved and the spins started along c. All the others leave it out. With Pa to Cm we haven't tested the coupling's effect on the formation energy against measurement, and it can differ much between functionals and between programs.", "The hull is built from a list of measured and predicted phases of these elements, in the same method. Most of those were relaxed by a learned potential and then loosely by DFT, which in a few left the potential's cell as it was.", "In our tests the cohesive energies of Th to Cm missed by up to 1 eV per atom.", "A label such as Rb1 counts that element's sites, in the structure's order.", "The formation energy is relative to bcc Rb, α-U, α-Np and orthorhombic S₈.", "Our list of phases has no other structure of this formula, so none was compared.", "A partly filled 5f shell has several states in r²SCAN, and a calculation can end in one that is up to 0.1 eV per atom above the lowest, with another gap and another ranking of the magnetic orders.", "The moments on uranium and neptunium are the spins alone, without the orbital moment, which opposes the spin and is usually as large or larger. The real moments on uranium and neptunium, and their order, may be quite different, or they may vanish.", "Uranium and neptunium have no stable isotopes, so this crystal is radioactive.", "With spin–orbit coupling a gap in r²SCAN+rVV10 is usually too narrow, so it needn't be nearer the real one than the gap without.", "r²SCAN+rVV10 can choose the wrong magnetic order, or give one to a crystal that really has none."], "caution": "Some of these results are doubtful; see the notes after them.", "structure": {"cell": {"a": 7.199, "b": 12.478, "c": 8, "beta": 107.46}, "sites": [["Rb", "2a", 0, 0, 0], ["Rb", "4g", 0, 0.3326, 0], ["U", "2d", 0, 0.5, 0.5], ["Np", "4h", 0, 0.1665, 0.5], ["S", "4i", 0.2339, 0, 0.6981], ["S", "8j", 0.232, 0.3338, 0.698]], "relaxed_in": "r²SCAN+rVV10", "before_relaxation": {"source": "a calculated one from the Alexandria database", "space_group": "C2/m", "cell": {"a": 7.099, "b": 12.296, "c": 8.057, "beta": 107.08}, "sites": [["Rb", "2a", 0, 0, 0], ["Rb", "4g", 0, 0.3327, 0], ["U", "2d", 0, 0.5, 0.5], ["Np", "4h", 0, 0.1666, 0.5], ["S", "4i", 0.2336, 0, 0.6915], ["S", "8j", 0.2289, 0.3349, 0.6914]]}}, "values": {"formation_energy_eV_per_atom": -1.872, "energy_above_hull_meV_per_atom": 0, "cohesive_energy_eV_per_atom": 4.94, "band_gap_eV": 0.13, "gap_is_direct": true, "least_direct_gap_eV": 0.13, "density_g_per_cm3": 5.62, "volume_Å3_per_atom": 28.56, "magnetic_order": "ferromagnetic", "kind_of_order_is_decided_in_this_method": false, "net_moment_μB_per_formula_unit": 11.0, "formation_energy_with_spin_orbit_eV_per_atom": -1.832, "band_gap_with_spin_orbit_eV": 0.0, "dimensions_of_bonding": 3, "is_polar": false, "nearest_neighbours_Å": {"U–S": 2.83, "Np–S": 2.84, "Rb–S": 3.32}, "neighbours": {"Rb1": "6 S at 3.33 Å [RbS₆ octahedron, angles 77 to 103°]", "Rb2": "6 S (2 at 3.32 and 4 at 3.33 Å) [RbS₆ octahedron, angles 77 to 103°]", "U": "6 S at 2.83 Å [US₆ octahedron, angles 86 to 94°]", "Np": "6 S at 2.84 Å [NpS₆ octahedron, angles 85 to 94°]", "S1": "1 U at 2.83 Å, 2 Np at 2.84 Å and 3 Rb at 3.33 Å", "S2": "1 U at 2.83 Å, 2 Np at 2.84 Å and 3 Rb (1 at 3.32 and 2 at 3.33 Å)"}, "lowest_mixture_of_other_formulas": [{"formula": "RbNpS2", "space_group": "R-3m", "share_of_atoms": 0.667, "formation_energy_eV_per_atom": -1.922, "structure_is_from": "Alexandria"}, {"formula": "RbUS2", "space_group": "R-3m", "share_of_atoms": 0.333, "formation_energy_eV_per_atom": -1.752, "structure_is_from": "Alexandria"}], "energy_above_that_mixture_meV_per_atom": -7}, "notes_on_the_results": {"notes": ["Opposed spins lay about as low or lower in the rougher runs, and that order may not have been relaxed in the structure by which parallel spins then gained, so the kind of order isn't decided.", "Through its 6 S, U shares edges with 6 Np. Through its 6 S, Np shares edges with 3 U and 3 Np. That count leaves out Rb.", "A distortion to a lower symmetry shifts atoms by up to 0.01 Å, which is averaged out in the structure that is given.", "The band gap is direct, at the zone-boundary point k = (0.5, 0.5, −0.5). Both edges of the gap belong to the majority spin. The valence bands are as high at Γ, to within 0.01 eV. r²SCAN puts the filled 5f levels of uranium and neptunium too high and the empty ones too low, so the real gap may be much wider than r²SCAN's. Here k is in the reciprocal axes of the conventional cell.", "With spin–orbit coupling it has no gap, as the valence and conduction bands, of both spins together, overlap by at least 0.07 eV."]}, "run_times": {"relaxation_and_ground_state": ["The learned potential PET-OMat, first guess at the structure, which DFT may not use (12 atoms): 13 s on 4 vCPUs (AMD EPYC).", "r²SCAN+rVV10 single point (12 atoms, 30 k-points, spin-polarised): 4.5 min on 4 vCPUs (Intel Xeon).", "r²SCAN+rVV10 single point, 23 runs (spin-polarised): from 77 s (12 atoms, 96 k-points, light settings) to 58 min (24 atoms, 75 k-points) on 16 vCPUs, summing to 3.3 h.", "r²SCAN+rVV10 relaxation (12 atoms, 108 k-points, spin-polarised, 6 steps): 6.2 min on 16 vCPUs (Intel Xeon).", "r²SCAN+rVV10 relaxation, 5 runs (24 atoms, spin-polarised): from 28 min (32 k-points, 5 steps) to 2.3 h (32 k-points, 19 steps) on 32 vCPUs, summing to 4.8 h.", "r²SCAN+rVV10 single point, with its SCF unconverged (24 atoms, 60 k-points, spin-polarised, light settings): 12 min on 16 vCPUs (Intel Xeon).", "r²SCAN+rVV10 relaxation, with its SCF unconverged, 5 runs (24 atoms, spin-polarised): from 4.7 min (32 k-points) to 17 min (75 k-points) on 16 vCPUs, summing to 56 min.", "r²SCAN+rVV10 single point with band energies, 3 runs (12 atoms, spin-polarised): from 7.4 min (120 k-points, bands at 33 k-points) to 12 min (120 k-points, bands at 196 k-points) on 16 vCPUs, summing to 31 min.", "r²SCAN+rVV10+SOC single point with band energies (12 atoms, 48 k-points, bands at 14 k-points): 58 min on 16 vCPUs (Intel Xeon).", "Together these used 251 vCPU-hours."]}}